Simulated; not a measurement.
{"formula": "Rh3PtB", "space_group": "C2/m", "property": "band gap", "method": {"name": "HSE06, without phonons or spin–orbit coupling", "program": "dft", "known_error": "In our tests HSE06 closed several narrow gaps, of up to 0.3 eV, and an optical one of 0.75 eV. A zero can also be false where the real crystal has a lower symmetry."}, "notes": ["The remaining notes are on the crystal's structure and ground state.", "The magnetic orders were compared without spin–orbit coupling, which is strong on Rh, and can change which is lowest.", "r²SCAN can give a metal moments that are too large, or that the real one lacks, and can choose the wrong order."], "values": {"band_gap_eV": 0.0}, "structure": {"cell": {"a": 9.31, "b": 2.873, "c": 9.892, "beta": 101.01}, "sites": [["Rh", "4i", 0.1182, 0, 0.1729], ["Rh", "4i", 0.1187, 0, 0.7007], ["Rh", "4i", 0.3799, 0, 0.5658], ["Pt", "4i", 0.3735, 0, 0.0601], ["B", "4i", 0.2507, 0, 0.3638]], "relaxed_in": "r²SCAN", "starting_structure": "a calculated one from the Alexandria database"}, "ground_state": {"method": "r²SCAN", "program": "dft", "energy_above_hull_meV_per_atom": 79, "band_gap_eV": 0.0, "band_gap_with_spin_orbit_eV": 0.0, "magnetic_order": "ferromagnetic"}, "notes_on_the_results": {"notes": ["Neither spin has a gap at the Fermi level in HSE06."]}, "run_times": {"this_property": ["HSE06 single point with band energies (10 atoms, 144 k-points, bands at 13 k-points, spin-polarised): 2.6 min on 16 vCPUs (Intel Xeon).", "HSE06 single point (10 atoms, 144 k-points, spin-polarised): 1.7 min on 16 vCPUs (Intel Xeon).", "Together these used 69 vCPU-minutes."]}}